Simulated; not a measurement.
{"material": "amorphous SiO₂/largely crystalline HfO₂ with an oxide layer of 50% Nb and 50% Sc, at 10.9×10¹⁴ cations/cm²", "family": "thinner and thicker dipole layers between amorphous silica and largely crystalline hafnia", "design": {"dopant": "Nb", "codopant": "Sc", "share": 50, "cations": 12}, "added_cations_1e14_per_cm2": {"Nb": 5.44, "Sc": 5.44}, "method": "Learned potentials made this structure. NEP89 quenched the two films, and PET-MAD relaxed them, and then, with every mass set to 25 u, melted the middle of the stack at 5000 K, held it at 3200 K for 4.5 ps, cooled it to 1400 K in 9 ps and then to 100 K, and relaxed it. r²SCAN at 500 eV (PAW, Γ point, dipole correction) then relaxed it for up to 12 steps, towards 0.12 eV/Å. Atoms tagged 0 stayed where the potentials put them, and those tagged 2 moved as one body. The undoped stacks' and crystalline oxides' values were calculated beforehand in the DFT code, with the same PAW files. A threshold shift is the vacuum step of a blank, which is the same stack with a layer of HfO₂, less this stack's. The blank's layer has as many cations as this one. What HSE06 adds to the blank is taken from a blank with eight. No cell was tested for whether bonds still join the silica to the hafnia.", "check_against_measurements": "At this dose the method failed its check. With La, Al and Y, mean shifts from the blank were 0.37 V off, where predicting no shift gives 0.29, though the three came out in the measured order. From the stack with no layer, which wasn't the check's zero, they were 0.20 V off. The measured values were interpolated or scaled from other doses, and the other elements and quantities are unchecked at this one. No measured shift was compared for Nb. Measured with Sc alone, in other stacks: −0.05 V for a whole film of its oxide, with fixed charge taken out (Adachi et al., ECS Transactions 11(4), 157, 2007).", "limits": "There is no silicon channel, gate metal or fixed charge, and the layer was put at the interface by hand. The potentials have no explicit long-range electrostatics. PET-MAD's energies favour large dipoles more than r²SCAN's do, so it probably exaggerates differences between layers. The slab's free faces can set its gap. The melt's height is fixed by an assumed volume for each oxide, which the added thickness mostly repeats.", "note": "This is one small glass. Its step scatters from glass to glass by 0.6 to 1.2 V, depending on the layer, so only the mean of many is a prediction. A state's shares are as the DFT code divides it among the atoms, and another division would give other shares.", "zero_of_the_shifts": "The blank only adds HfO₂ to HfO₂, which should shift nothing, yet its vacuum step lies 0.41 ± 0.05 V from that of the stack with no layer, for an unknown cause. So the zero of these shifts is unsure by about that much, and those from the blank were mostly more negative than the measured ones. This layer's mean shift is negative from the blank and positive from the stack with no layer, so the calculation doesn't show which way it moves a threshold.", "threshold_shift_of_all_cells_V": {"mean": -0.199, "standard_error": 0.065, "cells": 128, "mean_from_the_stack_with_no_layer": 0.211}, "r2SCAN": {"vacuum_step_hafnia_less_silica_eV": -1.234, "slab_gap_eV": 3.289, "highest_filled_state_shares": {"Si": 0.0, "O": 0.95, "Hf": 0.05, "Nb": 0.0, "Sc": 0.0}, "lowest_empty_state_shares": {"Si": 0.01, "O": 0.32, "Hf": 0.0, "Nb": 0.66, "Sc": 0.01}, "threshold_shift_V": -1.016, "largest_force_left_eV_per_angstrom": 0.079, "dopants": {"Nb": {"effective_coordination_number": 4.24, "oxygen_bond_angstrom": 1.903, "share_of_its_oxygens_on_Si": 0.36, "share_of_its_oxygens_on_Hf": 0.28}, "Sc": {"effective_coordination_number": 5.12, "oxygen_bond_angstrom": 2.091, "share_of_its_oxygens_on_Si": 0.21, "share_of_its_oxygens_on_Hf": 0.59}}, "Si_O_Si_bridges": 42, "oxygens_on_one_Si": 12, "O_O_bonds": 0}, "structure_from_the_learned_potentials": {"cell_angstrom": [10.5, 10.5, 31.0], "elements": "Si O O O O Si Si O O O Si O Si O O Si Si O Si Si O O O O O O O Si O O Si O O O O O O O Si O Si Si O O Si O Si O O O O Si O O O O Si O O O Si O O Si O O Si O O Si Si Si O Hf Hf O O O O O O O O Hf O Hf O O O O O Hf O Hf O Hf O O O O O Hf Hf O O Hf Hf O O O O O Hf Hf O O O O Hf Hf O O O O Hf Hf O O O O Hf Hf O O Hf Hf O Hf Hf O O O Hf O O O O O O O Nb O O Sc Nb O O O Sc O O Sc O O Nb O O O O Sc Sc Nb Nb O Nb O Sc O O O", "tags": "000001011011011100101010101100101100001101100101011011011110000110100100221222121111112221212121122121112212111222111122122112111222222112212211111111111111111111111111111111111111", "positions_angstrom": [[2.89, 8.423, 5.979], [7.888, 6.806, 6.327], [8.286, 2.009, 7.306], [9.665, 8.575, 5.831], [4.387, 8.602, 5.404], [2.922, 1.838, 12.46], [6.776, 9.222, 8.861], [4.237, 3.996, 9.592], [6.701, 3.769, 12.888], [8.072, 8.752, 7.997], [0.206, 1.248, 12.844], [10.346, 6.32, 10.566], [1.938, 3.24, 7.046], [6.991, 0.013, 9.851], [8.119, 2.483, 14.792], [9.391, 5.141, 9.998], [1.843, 8.073, 8.52], [3.144, 2.26, 6.567], [7.534, 5.129, 12.465], [1.388, 6.0, 6.521], [5.73, 2.184, 10.678], [4.971, 0.527, 5.814], [1.859, 3.456, 18.234], [1.742, 9.541, 5.622], [10.226, 3.732, 9.995], [8.966, 5.626, 8.516], [8.116, 4.974, 10.95], [6.954, 2.376, 13.681], [0.643, 9.047, 7.979], [0.4, 2.81, 6.742], [9.883, 2.143, 10.116], [2.182, 4.626, 6.283], [5.515, 8.766, 12.44], [4.061, 5.572, 13.227], [7.006, 9.18, 5.569], [5.868, 2.868, 6.258], [1.496, 6.551, 8.053], [10.315, 5.756, 6.224], [1.178, 6.9, 14.013], [6.59, 8.081, 10.069], [8.16, 8.385, 6.402], [7.063, 1.305, 10.828], [3.104, 2.991, 13.607], [10.125, 0.452, 6.351], [8.85, 5.644, 6.892], [2.562, 2.642, 11.087], [0.329, 9.528, 6.441], [1.992, 7.917, 10.108], [4.987, 1.571, 8.318], [0.036, 1.251, 11.245], [1.397, 7.232, 12.446], [9.874, 1.693, 7.323], [8.297, 2.165, 10.32], [8.145, 8.437, 12.415], [2.157, 7.042, 5.544], [7.164, 1.16, 12.464], [6.745, 7.938, 11.7], [2.235, 5.276, 10.725], [0.046, 7.836, 14.704], [5.635, 9.435, 7.734], [4.702, 1.822, 6.725], [6.578, 3.609, 8.62], [3.113, 8.473, 7.596], [1.371, 6.638, 10.94], [8.674, 5.305, 13.562], [1.97, 3.516, 8.631], [2.685, 3.876, 10.034], [10.328, 1.296, 8.808], [8.047, 4.34, 6.428], [5.33, 2.861, 9.295], [7.188, 3.207, 7.15], [5.518, 9.542, 6.12], [3.488, 2.106, 23.768], [10.487, 0.636, 25.162], [5.137, 2.131, 20.368], [6.983, 2.105, 23.773], [5.232, 4.593, 25.538], [5.238, 7.034, 25.589], [5.202, 8.668, 21.937], [5.239, 9.842, 25.535], [1.052, 7.887, 17.753], [6.997, 3.122, 20.118], [7.497, 5.224, 16.587], [3.621, 9.878, 21.448], [1.729, 3.49, 21.885], [8.778, 7.279, 20.151], [10.484, 4.633, 23.581], [10.482, 7.357, 23.776], [10.492, 9.884, 23.577], [3.247, 1.038, 20.259], [1.74, 9.84, 25.532], [7.078, 4.73, 21.473], [3.484, 4.634, 23.583], [3.659, 4.463, 18.101], [10.485, 2.108, 23.775], [8.918, 2.139, 20.097], [1.795, 6.174, 21.485], [3.485, 7.354, 23.779], [8.733, 4.593, 25.537], [10.465, 6.092, 19.61], [6.989, 7.353, 23.77], [6.886, 4.23, 18.233], [1.628, 7.4, 19.895], [7.491, 5.638, 19.555], [1.739, 1.781, 25.585], [3.488, 0.635, 25.16], [6.843, 9.92, 21.451], [8.731, 7.037, 25.596], [9.414, 10.189, 15.922], [8.658, 7.769, 17.981], [8.667, 8.664, 21.919], [3.491, 9.879, 23.578], [6.986, 5.887, 25.165], [8.734, 3.223, 24.064], [5.298, 5.958, 21.032], [0.4, 1.089, 20.522], [3.547, 8.525, 19.876], [8.723, 6.001, 21.714], [6.984, 0.638, 25.164], [8.735, 8.473, 24.061], [5.306, 3.481, 21.962], [1.733, 4.589, 25.537], [8.739, 9.846, 25.529], [10.398, 8.604, 20.046], [1.8, 2.521, 20.133], [1.734, 8.47, 24.061], [5.236, 0.719, 21.837], [1.742, 9.047, 21.815], [3.609, 3.614, 20.078], [5.233, 1.786, 25.591], [5.234, 3.225, 24.063], [5.238, 8.471, 24.062], [1.729, 7.032, 25.591], [6.986, 9.883, 23.58], [10.48, 5.885, 25.167], [5.12, 7.262, 19.487], [8.755, 3.413, 21.886], [1.736, 3.223, 24.061], [3.482, 5.885, 25.168], [10.432, 3.493, 19.89], [8.733, 1.786, 25.59], [6.986, 4.631, 23.582], [10.304, 9.95, 21.492], [8.198, 7.775, 15.514], [8.998, 0.623, 18.498], [6.342, 0.491, 19.646], [6.516, 6.419, 12.258], [3.471, 4.567, 16.077], [5.943, 8.289, 17.685], [8.582, 3.118, 18.148], [8.847, 1.317, 16.673], [10.254, 5.678, 16.585], [8.526, 0.621, 21.381], [10.442, 4.092, 17.879], [8.722, 9.173, 14.137], [5.589, 6.899, 15.17], [10.218, 2.795, 16.315], [4.192, 9.51, 14.58], [9.69, 3.968, 14.643], [4.173, 0.828, 12.308], [3.161, 6.136, 19.154], [3.494, 5.006, 21.559], [10.412, 2.712, 13.378], [7.079, 0.841, 16.806], [5.301, 10.495, 13.615], [5.197, 3.121, 18.237], [5.631, 1.726, 14.379], [2.609, 7.02, 14.746], [1.015, 5.234, 14.129], [0.003, 4.918, 21.481], [4.353, 7.516, 13.823], [10.106, 7.501, 16.757], [2.943, 4.708, 14.332], [1.766, 0.87, 13.03], [6.762, 6.962, 16.519], [6.961, 8.418, 19.987], [7.179, 9.906, 18.237], [7.081, 9.884, 14.382], [9.807, 0.003, 13.373], [5.384, 5.806, 17.979]]}, "structure_after_r2SCAN": {"cell_angstrom": [10.5, 10.5, 31.0], "elements": "Si O O O O Si Si O O O Si O Si O O Si Si O Si Si O O O O O O O Si O O Si O O O O O O O Si O Si Si O O Si O Si O O O O Si O O O O Si O O O Si O O Si O O Si O O Si Si Si O Hf Hf O O O O O O O O Hf O Hf O O O O O Hf O Hf O Hf O O O O O Hf Hf O O Hf Hf O O O O O Hf Hf O O O O Hf Hf O O O O Hf Hf O O O O Hf Hf O O Hf Hf O Hf Hf O O O Hf O O O O O O O Nb O O Sc Nb O O O Sc O O Sc O O Nb O O O O Sc Sc Nb Nb O Nb O Sc O O O", "tags": "000001011011011100101010101100101100001101100101011011011110000110100100221222121111112221212121122121112212111222111122122112111222222112212211111111111111111111111111111111111111", "positions_angstrom": [[2.89, 8.423, 5.979], [7.888, 6.806, 6.327], [8.286, 2.009, 7.306], [9.665, 8.575, 5.831], [4.387, 8.602, 5.404], [2.934, 1.777, 12.424], [6.776, 9.222, 8.861], [4.246, 3.987, 9.593], [6.711, 3.725, 12.873], [8.072, 8.752, 7.997], [0.217, 1.185, 12.826], [10.362, 6.305, 10.565], [1.938, 3.24, 7.046], [6.984, 0.009, 9.843], [8.116, 2.433, 14.778], [9.402, 5.134, 9.994], [1.843, 8.073, 8.52], [3.144, 2.26, 6.567], [7.536, 5.091, 12.459], [1.388, 6.0, 6.521], [5.74, 2.18, 10.678], [4.971, 0.527, 5.814], [1.839, 3.398, 18.195], [1.742, 9.541, 5.622], [10.229, 3.721, 9.99], [8.966, 5.626, 8.516], [8.134, 4.956, 10.95], [6.953, 2.328, 13.667], [0.643, 9.047, 7.979], [0.4, 2.81, 6.742], [9.884, 2.133, 10.117], [2.182, 4.626, 6.283], [5.528, 8.723, 12.412], [4.093, 5.492, 13.191], [7.006, 9.18, 5.569], [5.868, 2.868, 6.258], [1.496, 6.551, 8.053], [10.315, 5.756, 6.224], [1.205, 6.831, 14.003], [6.603, 8.067, 10.056], [8.16, 8.385, 6.402], [7.066, 1.291, 10.826], [3.109, 2.918, 13.579], [10.125, 0.452, 6.351], [8.85, 5.644, 6.892], [2.571, 2.6, 11.059], [0.329, 9.528, 6.441], [1.999, 7.904, 10.106], [4.987, 1.571, 8.318], [0.038, 1.23, 11.231], [1.441, 7.192, 12.444], [9.874, 1.693, 7.323], [8.301, 2.153, 10.331], [8.159, 8.384, 12.393], [2.157, 7.042, 5.544], [7.17, 1.122, 12.456], [6.761, 7.897, 11.681], [2.25, 5.256, 10.726], [0.074, 7.762, 14.696], [5.635, 9.435, 7.734], [4.702, 1.822, 6.725], [6.578, 3.609, 8.62], [3.113, 8.473, 7.596], [1.39, 6.62, 10.933], [8.668, 5.265, 13.564], [1.97, 3.516, 8.631], [2.696, 3.856, 10.032], [10.328, 1.296, 8.808], [8.047, 4.34, 6.428], [5.337, 2.854, 9.298], [7.188, 3.207, 7.15], [5.518, 9.542, 6.12], [3.447, 2.043, 23.723], [10.446, 0.573, 25.116], [5.095, 2.059, 20.336], [6.942, 2.043, 23.728], [5.191, 4.53, 25.493], [5.197, 6.971, 25.544], [5.161, 8.6, 21.889], [5.198, 9.78, 25.489], [1.034, 7.807, 17.712], [6.954, 3.045, 20.081], [7.49, 5.131, 16.548], [3.582, 9.812, 21.405], [1.701, 3.419, 21.84], [8.746, 7.202, 20.106], [10.443, 4.571, 23.536], [10.441, 7.294, 23.731], [10.451, 9.822, 23.532], [3.208, 0.976, 20.236], [1.699, 9.777, 25.487], [7.047, 4.662, 21.425], [3.444, 4.571, 23.538], [3.645, 4.386, 18.049], [10.444, 2.045, 23.73], [8.89, 2.074, 20.07], [1.779, 6.104, 21.414], [3.444, 7.292, 23.734], [8.692, 4.53, 25.492], [10.438, 6.012, 19.574], [6.948, 7.29, 23.725], [6.864, 4.136, 18.191], [1.606, 7.339, 19.84], [7.506, 5.531, 19.507], [1.698, 1.719, 25.54], [3.447, 0.573, 25.114], [6.809, 9.835, 21.402], [8.69, 6.975, 25.551], [9.396, 10.12, 15.889], [8.627, 7.662, 17.93], [8.631, 8.598, 21.87], [3.45, 9.817, 23.533], [6.945, 5.824, 25.12], [8.693, 3.16, 24.018], [5.282, 5.885, 20.947], [0.36, 1.031, 20.496], [3.511, 8.474, 19.826], [8.689, 5.938, 21.682], [6.943, 0.575, 25.119], [8.694, 8.41, 24.016], [5.265, 3.421, 21.919], [1.692, 4.527, 25.492], [8.698, 9.783, 25.484], [10.367, 8.532, 19.998], [1.77, 2.458, 20.087], [1.694, 8.408, 24.016], [5.207, 0.652, 21.8], [1.706, 8.983, 21.772], [3.58, 3.557, 20.028], [5.192, 1.723, 25.546], [5.193, 3.162, 24.018], [5.197, 8.408, 24.017], [1.688, 6.969, 25.546], [6.945, 9.82, 23.535], [10.44, 5.823, 25.122], [5.077, 7.201, 19.412], [8.726, 3.342, 21.836], [1.695, 3.161, 24.016], [3.441, 5.822, 25.123], [10.405, 3.426, 19.854], [8.692, 1.723, 25.545], [6.945, 4.568, 23.537], [10.269, 9.879, 21.442], [8.214, 7.705, 15.476], [8.967, 0.529, 18.457], [6.288, 0.406, 19.598], [6.515, 6.378, 12.237], [3.496, 4.493, 16.029], [5.916, 8.203, 17.625], [8.56, 3.02, 18.114], [8.84, 1.253, 16.648], [10.252, 5.588, 16.539], [8.484, 0.542, 21.322], [10.423, 4.031, 17.868], [8.723, 9.117, 14.122], [5.626, 6.832, 15.112], [10.204, 2.725, 16.304], [4.194, 9.429, 14.551], [9.688, 3.913, 14.637], [4.182, 0.767, 12.271], [3.142, 6.09, 19.066], [3.476, 4.938, 21.519], [10.422, 2.639, 13.385], [7.059, 0.788, 16.76], [5.297, 10.434, 13.599], [5.167, 3.043, 18.186], [5.63, 1.673, 14.356], [2.642, 6.93, 14.727], [1.026, 5.169, 14.097], [-0.023, 4.853, 21.441], [4.375, 7.437, 13.769], [10.095, 7.413, 16.719], [2.959, 4.641, 14.29], [1.777, 0.802, 12.986], [6.773, 6.875, 16.488], [6.932, 8.336, 19.937], [7.13, 9.854, 18.179], [7.076, 9.821, 14.355], [9.821, -0.066, 13.344], [5.392, 5.721, 17.937]]}, "run_times": ["melt and quench of 2 cells with the learned potential PET-MAD, 64 runs (180 atoms): 2,268 to 5,567 s each on 4 vCPUs (AMD EPYC, Intel Xeon).", "r²SCAN relaxation, 128 runs (180 atoms): 93 to 1,139 s each on 16 vCPUs (AMD EPYC, Intel Xeon).", "HSE06 single point, 4 runs (180 atoms): 490 to 1,133 s each on 16 vCPUs (AMD EPYC, Intel Xeon)."]}